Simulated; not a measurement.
{"formula": "K2Zn(NH2)4", "space_group": "P-1", "property": "elastic stiffness", "method": {"name": "r²SCAN, from the stresses under strains of about 1% with the atoms relaxed, at 0 K", "program": "dft", "known_error": "In our tests of r²SCAN on semiconductors and insulators without moments, the bulk modulus was typically 6% from the measured one (167 crystals), and the shear modulus 4%, mostly too high (57)."}, "notes": ["The constants are the independent ones, in Voigt's notation, with x along a and y in the plane of a and b.", "The first three moduli are a polycrystal's, as Hill's means of Reuss's and Voigt's bounds, and they give the sound speeds and the Debye temperature. The hydrostatic bulk modulus is a single crystal's, in the limit of zero pressure. The minimum conductivity is Cahill's estimate of what vibrations alone would carry in the same solid fully disordered, at high temperature, and isn't the crystal's.", "An elastically stable crystal can still have unstable vibrations.", "The remaining notes are on the crystal's structure and ground state.", "The gap in r²SCAN is typically 20 to 30% too narrow, by our tests."], "caution": "Some of these results are doubtful; see the notes after them.", "structure": {"cell": {"a": 6.688, "b": 7.427, "c": 7.888, "alpha": 72.67, "beta": 84.77, "gamma": 63.98}, "sites": [["K", "2i", 0.2036, 0.0639, 0.3203], ["K", "2i", 0.2499, 0.0026, 0.8654], ["Zn", "2i", 0.2845, 0.6003, 0.2306], ["N", "2i", 0.0744, 0.7262, 0.415], ["N", "2i", 0.0986, 0.694, 0.0024], ["N", "2i", 0.4601, 0.2812, 0.3323], ["N", "2i", 0.5039, 0.7343, 0.1812], ["H", "2i", 0.0311, 0.344, 0.5549], ["H", "2i", -0.0027, 0.6196, 0.0349], ["H", "2i", 0.1784, 0.6537, 0.5262], ["H", "2i", 0.2086, 0.6141, 0.9226], ["H", "2i", 0.3886, 0.3484, 0.7098], ["H", "2i", 0.3843, 0.7308, 0.6517], ["H", "2i", 0.4115, 0.2531, 0.4604], ["H", "2i", 0.3995, 0.317, 0.9179]], "relaxed_in": "r²SCAN", "starting_structure": "a calculated one from the Materials Project"}, "values": {"bulk_modulus_GPa": 18.0, "shear_modulus_GPa": 6.8, "young_modulus_GPa": 18.2, "poisson_ratio": 0.33, "elastically_stable": true, "elastic_constants_GPa": {"C11": 29.8, "C12": 14.0, "C13": 10.1, "C22": 41.0, "C23": 14.0, "C33": 23.0, "C44": 6.6, "C55": 7.6, "C66": 10.5, "C14": -1.3, "C15": -1.5, "C16": 5.2, "C24": 3.4, "C25": -0.1, "C26": -0.1, "C34": -1.4, "C35": 3.9, "C36": -2.8, "C45": -4.3, "C46": -1.5, "C56": 0.5}, "density_g_per_cm3": 2.05, "hydrostatic_bulk_modulus_GPa": 17.0, "bulk_modulus_bounds_GPa": [17.0, 18.9], "shear_modulus_bounds_GPa": [5.0, 8.7], "universal_anisotropy_index": 3.8, "bulk_over_shear_modulus": 2.63, "young_moduli_along_x_y_z_GPa": [16.8, 26.5, 12.7], "linear_compressibilities_along_x_y_z_per_TPa": [17.8, 6.9, 34.0], "longitudinal_sound_speed_km_per_s": 3.63, "transverse_sound_speed_km_per_s": 1.82, "mean_sound_speed_km_per_s": 2.04, "debye_temperature_K": 272, "minimum_lattice_thermal_conductivity_W_per_m_K": 0.81}, "measured": ["Measured: density 1.98 g/cm³ (single crystal, measured density)."], "ground_state": {"method": "r²SCAN", "program": "dft", "energy_above_hull_meV_per_atom": 0, "magnetic_order": "none"}, "notes_on_the_results": {"notes": ["The crystal is so anisotropic that its polycrystal's shear modulus, and what follows from that, is only a rough guide."]}, "run_times": {"this_property": ["r²SCAN relaxation in a fixed cell for the elastic constants, 13 runs (30 atoms, 64 k-points): from 13 s (4 steps) to 68 s (5 steps) on 16 vCPUs, summing to 5.0 min."]}}